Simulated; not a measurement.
{"formula": "SbOF", "space_group": "Pnma", "property": "point defect", "of": {"defect": "N on O's site"}, "method": {"name": "DD-RSH-CAM supercell at one k-point, with the atoms held where r²SCAN+rVV10 left them after a search in PBEsol, and corrected for its size", "program": "VASP 6.6.1, with our DFT code for the band gap and the permittivities, and pydefect 0.10.1 for the correction", "known_error": "Four deep acceptors' levels were 0.4 to 1.2 eV deeper than measured."}, "notes": ["Charges from +3 to −1 were calculated, in a supercell of 48 atoms whose images lie 9.8 Å apart. There, at one mean-value k-point, away from Γ, VASP relaxed 16 defect structures with PBEsol, and then, with r²SCAN+rVV10, the best at each charge that the defect held. A relaxation stops, often at its first step in the second functional, once it is predicted to gain under 4 meV more in the first or 8 meV in the second, and that gain is counted. One that runs out of steps may have up to 50 meV left. The size correction (after Kumagai and Oba) uses a static permittivity of 7 to 44 by axis.", "VASP then ran DD-RSH-CAM on six of the defect's structures and on the perfect cell, with the atoms held. Those are the states that were stable in r²SCAN or might become so, and the hybrid hasn't tested any other charge. The valence-band top is the perfect cell's highest level, moved by r²SCAN's step from its k-point to the true top, and the gap of 5.2 eV is DD-RSH-CAM's by our DFT code. These values leave out spin–orbit coupling, which narrows the ground state's gap by 0.03 eV. DD-RSH-CAM's share of exact exchange falls from 100% at short range to 26% at long range, which is the inverse of the crystal's electronic permittivity, and is half way between at 0.4 Å.", "Only the nearest neighbours are listed, so longer bonds may be left out.", "The remaining notes are on the crystal's structure and ground state.", "The gap in r²SCAN+rVV10 is typically 20 to 30% too narrow, by our tests."], "caution": "Some of these results are doubtful; see the notes after them.", "structure": {"cell": {"a": 8.861, "b": 4.074, "c": 5.36}, "sites": [["Sb", "4c", 0.0718, 0.25, 0.2188], ["O", "4c", 0.4426, 0.25, 0.5891], ["F", "4c", 0.2666, 0.25, 0.0428]], "relaxed_in": "r²SCAN+rVV10", "starting_structure": "a measured one from the Crystallography Open Database"}, "values": {"host_band_gap_eV": 5.23, "stable_charges": [3, 1, 0, -1], "transition_levels": [{"charges": "+3/+1", "above_valence_band_eV": 0.91, "below_conduction_band_eV": 4.31}, {"charges": "+1/0", "above_valence_band_eV": 1.27, "below_conduction_band_eV": 3.95}, {"charges": "0/-1", "above_valence_band_eV": 1.58, "below_conduction_band_eV": 3.65}]}, "ground_state": {"method": "r²SCAN+rVV10", "program": "our DFT code", "energy_above_hull_meV_per_atom": 0, "magnetic_order": "none"}, "notes_on_the_results": {"notes": ["As the Fermi level rises through the gap, the defect's charge goes from +3 to +1, then 0, then −1. (+3/+1) lies 0.91 eV above the valence-band top and 4.31 eV below the conduction-band bottom. It takes more than one electron at once (negative U), and there the charge +2 lies 0.39 eV higher. (+1/0) lies 1.27 eV above the valence-band top and 3.95 eV below the conduction-band bottom. (0/−1) lies 1.58 eV above the valence-band top and 3.65 eV below the conduction-band bottom.", "Counting from the valence-band top, the study from r²SCAN+rVV10's energies, in HSE06's gap of 4.2 eV, has (+3/0) unsettled at 0.14 eV; (0/−1) at 1.12 eV. That puts (0/−1) 3.06 eV below HSE06's conduction-band bottom. That study's energy at a charge of 0 isn't plain r²SCAN's, whose self-interaction tends to spread a carrier. The trapped hole's energy is taken from its orbital, as calculated in the same structure without that carrier.", "At a charge of −1, it has 3 Sb at 2.01 to 2.06 Å, where O had 3 Sb at 2.01 to 2.16 Å. At a charge of 0, with one unpaired electron and 76% of the atoms' spin on one N, it has 3 Sb at 2.06 to 2.13 Å, where O had 3 Sb at 2.01 to 2.16 Å. At a charge of +1, it has 3 Sb at 1.96 to 2.15 Å, where O had 3 Sb at 2.01 to 2.16 Å, and lies 0.3 Å off the site, and one F atom has moved 2.1 Å off its site. At a charge of +3, it has 3 Sb at 1.99 to 2.09 Å, where O had 3 Sb at 2.01 to 2.16 Å, and lies 0.6 Å off the site, and one F atom has moved 2.7 Å off its site.", "At a charge of +3, DD-RSH-CAM leaves a force of 2.7 eV/Å, net of any in the perfect cell, on an atom, so that state might gain up to some tenths of an eV by relaxing. With self-interaction taken out, the study in r²SCAN traps a hole 1.12 eV from the valence-band top, at a charge of 0. Methods can differ by half an eV or more on such a carrier, even on one structure.", "At a charge of +3 at least one starting structure didn't settle, or rearranged the whole cell, and is left out.", "In the study in r²SCAN, the last hole at a charge of +3 and +1 is bound hardly more deeply, if at all, than one that traps itself in the perfect crystal, which gains perhaps 0.21 eV with its self-interaction avoided. So it may belong or pass to the host, and those charges may not be stable. In our tests on nine oxides of Zn, Cd or main-group metals, DD-RSH-CAM's gap was always wider than the measured one, by 0.7 eV on average. So this gap may be too wide, and levels may lie nearer one edge or both than is given."]}, "run_times": {"this_property": ["Our DFT code, r²SCAN DFPT permittivity and Born charges with their ground state (12 atoms, 48 k-points, further k-points of its own for the field's response): 11 s on 16 vCPUs (AMD EPYC).", "Our DFT code, RPA@r²SCAN dielectric matrix at one q-point with its ground state (12 atoms, 4 k-points, 807 empty bands, 150 eV screening cutoff): 17 s on 16 vCPUs (AMD EPYC).", "Our DFT code, DD-RSH-CAM single point (12 atoms, 32 k-points): 39 s on 16 vCPUs (AMD EPYC).", "Our DFT code, DD-RSH-CAM's screened stand-in single point with band energies (12 atoms, 32 k-points, bands at 3 k-points): 56 s on 16 vCPUs (AMD EPYC).", "Our DFT code, r²SCAN single point, 2 runs (12 atoms): 7 s (48 k-points) and 9 s (180 k-points) on 4 vCPUs (AMD EPYC).", "Our DFT code, r²SCAN single point with band energies, 4 runs (12 atoms): from 9 s (48 k-points, bands at 6 k-points) to 19 s (48 k-points, bands at 84 k-points) on 4 vCPUs (AMD EPYC), summing to 52 s.", "Our DFT code, HSE06 single point with band energies (12 atoms, 32 k-points, bands at 3 k-points): 36 s on 16 vCPUs (AMD EPYC).", "Our DFT code, r²SCAN DFPT Γ-point phonons, permittivity and Born charges with their ground state (12 atoms, 48 k-points, further k-points of its own for the field's response): 24 s on 16 vCPUs (AMD EPYC).", "pydefect, finite-size charge corrections, 31 runs: 2 to 3 s each on 4 vCPUs, summing to 72 s.", "Its runs, timed or not, include those on the perfect crystal, and the semilocal search for the defect's structures."]}}